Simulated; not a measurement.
{"formula": "NaTl2PaS4", "space_group": "P2/m", "property": "relaxed structure and formation energy", "method": {"name": "r²SCAN+rVV10", "program": "dft", "known_error": "On compounds of Pa to Cm in our tests, with or without rVV10, it missed over 50 measured formation enthalpies by 0.07 to 0.08 eV per atom and 147 volumes by 2.2% on average. Its competing phases and elements may have used any of our builds. Put on one zero, their energies agreed within 0.13 meV per atom in nine of ten, but about one magnetic run in fifty ended in another state."}, "notes": ["A learned potential took the relaxation's first steps, and DFT finished it. No distortion of lower symmetry was looked for, except any that an order of spins or orbitals brings, so the crystal may be unstable against one.", "The values with spin–orbit coupling rest on a further run, with no atom moved. All the others leave it out. With Pa to Cm we haven't tested the coupling's effect on the formation energy against measurement, and it can differ much between functionals and between programs.", "The hull is built from a list of measured and predicted phases of these elements, in the same method. Most of those were relaxed by a learned potential and then loosely by DFT, which in a few left the potential's cell as it was.", "In our tests the cohesive energies of Th to Cm missed by up to 1 eV per atom.", "Without spin–orbit coupling, which lowers free atoms of Tl, Pb, Bi and Po, the cohesive energy is too high.", "A label such as Tl1 counts that element's sites, in the structure's order.", "The formation energy is relative to bcc Na, hcp Tl, tetragonal Pa and orthorhombic S₈.", "Our list of phases has no other structure of this formula, so none was compared.", "Few compounds of Pa have been made, so a missing competing phase is likelier than usual.", "Protactinium has no stable isotope, so this crystal is radioactive.", "Without spin–orbit coupling, a narrow gap in r²SCAN+rVV10 of a compound of Sb, Te, Hg or Tl can be too wide as well as too narrow.", "With spin–orbit coupling a gap in r²SCAN+rVV10 is usually too narrow, so it needn't be nearer the real one than the gap without."], "values": {"formation_energy_eV_per_atom": -1.262, "energy_above_hull_meV_per_atom": 0, "cohesive_energy_eV_per_atom": 4.39, "band_gap_eV": 1.09, "gap_is_direct": false, "least_direct_gap_eV": 1.44, "density_g_per_cm3": 6.34, "volume_Å3_per_atom": 25.91, "magnetic_order": "none", "formation_energy_with_spin_orbit_eV_per_atom": -1.231, "band_gap_with_spin_orbit_eV": 0.86, "least_direct_gap_with_spin_orbit_eV": 1.28, "dimensions_of_bonding": 3, "is_polar": false, "nearest_neighbours_Å": {"Pa–S": 2.55, "Na–S": 2.81, "Tl–S": 3.11}, "neighbours": {"Na": "6 S (2 at 2.81 and 4 at 2.88 Å) [NaS₆ octahedron, angles 82 to 98°]", "Tl1": "6 S (4 at 3.27 and 2 at 3.33 Å) [TlS₆ octahedron, angles 77 to 103°]", "Tl2": "6 S (2 at 3.11 and 4 at 3.14 Å)", "Pa": "6 S (2 at 2.55 and 4 at 2.72 Å) [PaS₆ octahedron, angles 83 to 97°]", "S1": "2 Pa at 2.72 Å, 1 Na at 2.81 Å and 3 Tl (1 at 3.11 and 2 at 3.27 Å)", "S2": "1 Pa at 2.55 Å, 2 Na at 2.88 Å and 3 Tl (2 at 3.14 and 1 at 3.33 Å)"}, "shortest_distances_of_other_pairs_Å": {"Na–Pa": 4.0, "Tl–Tl": 4.0}, "lowest_mixture_of_other_formulas": [{"formula": "Tl3PaS4", "space_group": "Cmmm", "share_of_atoms": 0.667, "formation_energy_eV_per_atom": -1.038, "structure_is_from": "OQMD"}, {"formula": "Na3PaS4", "space_group": "P2/c", "share_of_atoms": 0.333, "formation_energy_eV_per_atom": -1.689, "structure_is_by_analogy": true}], "energy_above_that_mixture_meV_per_atom": -7}, "structure": {"cell": {"a": 6.864, "b": 4.091, "c": 7.724, "beta": 107.11}, "sites": [["Na", "1a", 0, 0, 0], ["Tl", "1f", 0, 0.5, 0.5], ["Tl", "1g", 0.5, 0, 0.5], ["Pa", "1e", 0.5, 0.5, 0], ["S", "2m", 0.2835, 0, 0.8014], ["S", "2n", 0.2661, 0.5, 0.2029]], "relaxed_in": "r²SCAN+rVV10", "before_relaxation": {"source": "a calculated one from the Alexandria database", "space_group": "P2/m", "cell": {"a": 7.03, "b": 4.141, "c": 7.769, "beta": 107.19}, "sites": [["Na", "1a", 0, 0, 0], ["Tl", "1f", 0, 0.5, 0.5], ["Tl", "1g", 0.5, 0, 0.5], ["Pa", "1e", 0.5, 0.5, 0], ["S", "2m", 0.2886, 0, 0.8038], ["S", "2n", 0.2702, 0.5, 0.2014]]}}, "notes_on_the_results": {"notes": ["Through its 6 S, Na shares edges with 2 Na, 6 Tl and 4 Pa, and corners with 6 Tl. Through its 6 S, Tl1 shares edges with 4 Na, 6 Tl and 2 Pa, and corners with 6 Pa. Through its 6 S, Tl2 shares edges with 2 Na, 6 Tl and 4 Pa, and corners with 6 Na. Through its 6 S, Pa shares edges with 4 Na, 6 Tl and 2 Pa, and corners with 6 Tl.", "The relaxed crystal is itself among the listed phases, one from Alexandria.", "No moments survive from a start with parallel spins.", "The band gap is indirect, from the zone-boundary point k = (0, 0, 0.5) to the zone-boundary point k = (0.5, 0.5, −0.5). The least direct gap lies at the zone-boundary point k = (0, 0, 0.5). Here k is in the reciprocal axes of the conventional cell."]}, "run_times": {"relaxation_and_ground_state": ["The learned potential PET-MAD, first guess at the structure, which DFT may not use (8 atoms): 11 s on 4 vCPUs (AMD EPYC).", "r²SCAN+rVV10 single point, 2 runs (8 atoms): 5 s (32 k-points) and 8 s (48 k-points, spin-polarised) on 4 vCPUs (AMD EPYC).", "r²SCAN+rVV10 relaxation (8 atoms, 48 k-points, 7 steps): 12 s on 4 vCPUs (AMD EPYC).", "r²SCAN+rVV10 relaxation (8 atoms, 200 k-points, 2 steps): 7 s on 16 vCPUs (AMD EPYC).", "r²SCAN+rVV10 single point with band energies (8 atoms, 50 k-points, bands at 112 k-points): 7 s on 16 vCPUs (AMD EPYC).", "r²SCAN+rVV10 single point with band energies (8 atoms, 50 k-points, bands at 41 k-points): 8 s on 4 vCPUs (AMD EPYC).", "r²SCAN+rVV10+SOC single point with band energies, 2 runs (8 atoms, 32 k-points): 7 s (with a search for the band edges over many further k-points) and 10 s (bands at 15 k-points) on 16 vCPUs (AMD EPYC).", "Together these used 11 vCPU-minutes."]}}